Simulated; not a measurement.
{"formula": "IrVO5", "space_group": "C2/c", "property": "surface energy and work function", "of": {"face": "(0 0 1)", "termination": "half a plane of Ir, with O at 0.33 Å beneath it as cut"}, "method": {"name": "r²SCAN on a slab", "program": "dft", "known_error": "In our r²SCAN tests on four faces of Fe and Ni, work functions were 0.25 to 1.0 eV too low, and Fe's mean surface energy matched measurement; other magnets' are untested."}, "notes": ["The slab was started in the crystal's magnetic order, and no other was tried at the face.", "The surface stress is rough: in our test on one face of a metal, it went from 0.8 to 1.9 N/m with the mesh and the thickness.", "The cut leaves half of one plane on each side, and a face that ends in a whole plane can have very different values.", "The cut breaks 10.3 Ir–O (1.84 to 1.97 Å) bonds per nm², for the two new faces together.", "The slab is bare and stoichiometric. A learned potential (PET-OMat) chose its cut and starting positions, from which r²SCAN relaxed it. A reconstruction may have been missed, and no other thickness was tried.", "The values leave out spin–orbit coupling.", "The remaining notes are on the crystal's structure and ground state.", "Without a U, r²SCAN can turn an insulating oxide or halide with moments into a metal.", "r²SCAN can give a metal moments that are too large, or that the real one lacks, and can choose the wrong order."], "caution": "The crystal's structure or ground state is in some doubt; see the notes after the results.", "structure": {"cell": {"a": 7.637, "b": 7.628, "c": 7.215, "beta": 119.27}, "sites": [["Ir", "4a", 0, 0, 0], ["V", "4e", 0, 0.3844, 0.25], ["O", "4e", 0, 0.9535, 0.25], ["O", "8f", 0.0161, 0.2506, 0.4469], ["O", "8f", 0.2065, 0.4809, 0.844]], "relaxed_in": "r²SCAN", "starting_structure": "a calculated one from the Alexandria database", "slab": {"atoms": 56, "thickness_A": 12.6, "surface_cell": {"a": 7.64, "b": 7.63, "gamma": 90.0}}}, "values": {"surface_energy_J_per_m2": 1.08, "work_function_eV": 6.8, "tensile_surface_stress_averaged_over_directions_N_per_m": -0.8, "outer_atoms_move_out_from_slab_middle_A": {"Ir": -0.58}}, "ground_state": {"method": "r²SCAN", "program": "dft", "energy_above_hull_meV_per_atom": 65, "magnetic_order": "antiferromagnetic"}, "notes_on_the_results": {"notes": ["The slab has a gap of 0.19 eV, at whose middle the Fermi level is taken.", "Another cut of this face gives 1.11 J/m², as the mean of its two sides.", "Another cut of this face gives 1.06 J/m², as the mean of its two sides.", "The remaining notes are on the crystal's structure and ground state.", "Spin–orbit coupling takes the ground state's density of states at the Fermi level from 0.11 to 0.15 per eV per atom.", "The moments vanish in a run with spin–orbit coupling, so the magnetic order that is given may exist only without it."]}, "run_times": {"this_property": ["The learned potential PET-OMat, first guess at the structure, which DFT may not use (14 atoms): 13 s on 4 vCPUs (AMD EPYC).", "The learned potential PET-OMat, screening and relaxations of candidate slabs, 3 runs (at most 96 atoms): from 3.1 min (1 face) to 16 min (14 faces) on 16 vCPUs (AMD EPYC), summing to 23 min.", "r²SCAN relaxation in a fixed cell, 5 runs (spin-polarised, cell with vacuum): from 2.8 min (42 atoms, 35 k-points, 7 steps) to 10 min (56 atoms, 28 k-points, 14 steps) on 16 vCPUs (AMD EPYC), summing to 25 min.", "r²SCAN single point, 10 runs (spin-polarised): from 69 s (14 atoms, 1,144 k-points) to 5.5 min (56 atoms, 66 k-points, cell with vacuum) on 16 vCPUs (AMD EPYC), summing to 30 min.", "r²SCAN single point with band energies, 3 runs (spin-polarised, cell with vacuum): from 2.7 min (28 atoms, 121 k-points, bands at 38 k-points) to 5.2 min (42 atoms, 88 k-points, bands at 29 k-points) on 16 vCPUs (AMD EPYC), summing to 12 min.", "Together these used 24 vCPU-hours.", "These runs were for 5 cuts of its faces together."]}}